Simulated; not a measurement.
{"formula": "K2IBr", "space_group": "R-3m", "property": "relaxed structure and formation energy", "method": {"name": "r²SCAN+rVV10", "program": "dft"}, "notes": ["A learned potential took the relaxation's first steps, and DFT finished it. No distortion of lower symmetry was looked for, except any that an order of spins or orbitals brings, so the crystal may be unstable against one.", "The values with spin–orbit coupling rest on a further run, with no atom moved. All the others leave it out.", "The hull is built from a list of measured and predicted phases of these elements, in the same method. Most of those were relaxed by a learned potential and then loosely by DFT, which in a few left the potential's cell as it was.", "The formation energy is relative to bcc K, solid I₂ and solid Br₂.", "Our list of phases has no other structure of this formula, so none was compared.", "The gap of a halide in r²SCAN+rVV10 is typically 25 to 35% too narrow, by our tests.", "With spin–orbit coupling a gap in r²SCAN+rVV10 is usually too narrow, so it needn't be nearer the real one than the gap without."], "values": {"formation_energy_eV_per_atom": -1.831, "energy_above_hull_meV_per_atom": 6, "cohesive_energy_eV_per_atom": 3.03, "band_gap_eV": 4.41, "gap_is_direct": true, "least_direct_gap_eV": 4.41, "density_g_per_cm3": 3.05, "volume_Å3_per_atom": 38.82, "magnetic_order": "none", "formation_energy_with_spin_orbit_eV_per_atom": -1.822, "band_gap_with_spin_orbit_eV": 4.11, "least_direct_gap_with_spin_orbit_eV": 4.11, "dimensions_of_bonding": 3, "is_polar": false, "nearest_neighbours_Å": {"K–Br": 3.31, "K–I": 3.47}, "neighbours": {"K": "3 Br at 3.31 Å and 3 I at 3.47 Å [KBr₃I₃ octahedron]", "I": "6 K at 3.47 Å", "Br": "6 K at 3.31 Å"}, "lowest_mixture_of_other_formulas": [{"formula": "KBr", "space_group": "Fm-3m", "share_of_atoms": 0.5, "formation_energy_eV_per_atom": -1.979, "structure_is_from": "the Materials Project"}, {"formula": "KI", "space_group": "Fm-3m", "share_of_atoms": 0.5, "formation_energy_eV_per_atom": -1.693, "structure_is_from": "the Materials Project"}], "energy_above_that_mixture_meV_per_atom": 6}, "structure": {"cell": {"a": 4.785, "c": 23.492}, "sites": [["K", "6c", 0, 0, 0.2439], ["I", "3a", 0, 0, 0], ["Br", "3b", 0, 0, 0.5]], "relaxed_in": "r²SCAN+rVV10", "before_relaxation": {"source": "a calculated one from the Alexandria database", "space_group": "R-3m", "cell": {"a": 4.883, "c": 24.165}, "sites": [["K", "6c", 0, 0, 0.2444], ["I", "3a", 0, 0, 0], ["Br", "3b", 0, 0, 0.5]]}}, "notes_on_the_results": {"notes": ["The relaxed crystal is itself among the listed phases, one from Alexandria.", "No moments survive from a start with parallel spins.", "The band gap is direct, at Γ."], "on_the_method": {"known_error": "On compounds with a large volume per atom in our tests, it missed measured formation enthalpies by 0.06 eV per atom and volumes by 1.7% on average. Its competing phases and elements may have used any of our builds. Put on one zero, their energies agreed within 0.13 meV per atom in nine of ten, but about one magnetic run in fifty ended in another state."}}, "run_times": {"relaxation_and_ground_state": ["The learned potential PET-MAD, first guess at the structure, which DFT may not use (4 atoms): 13 s on 4 vCPUs (AMD EPYC).", "r²SCAN+rVV10 single point, 2 runs (4 atoms): 5 s (32 k-points) and 8 s (64 k-points, spin-polarised) on 4 vCPUs (Intel Xeon).", "r²SCAN+rVV10 relaxation, 2 runs (4 atoms): 11 s (256 k-points, 2 steps) and 13 s (64 k-points, 6 steps) on 4 vCPUs (Intel Xeon).", "r²SCAN+rVV10 single point with band energies, 2 runs (4 atoms, 64 k-points): 4 s (bands at 7 k-points) and 5 s (bands at 48 k-points) on 4 vCPUs (AMD EPYC).", "r²SCAN+rVV10+SOC single point with band energies (4 atoms, 32 k-points, bands at 6 k-points): 9 s on 4 vCPUs (Intel Xeon).", "r²SCAN+rVV10+SOC single point with band energies (4 atoms, 32 k-points, with a search for the band edges over many further k-points): 4 s on 16 vCPUs (Intel Xeon).", "Together these used 5.6 vCPU-minutes."]}}